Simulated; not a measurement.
{"formula": "LaRhSi", "space_group": "P2_13", "property": "phonon spectrum", "method": {"name": "harmonic phonons by finite displacements in r²SCAN", "program": "The DFT code for the forces and phonopy 4.13 for the interpolation, with our own scripts for the force constants and sums", "known_error": "In our tests on crystals that r²SCAN makes metals without moments, the entropy at 298 K was typically 2% from the measured one and at worst 13% too low (13 crystals), the highest optical frequency at Γ, without any longitudinal shift, typically 4% and at worst 14% (14), and the zone's boundary wasn't tested."}, "notes": ["The force constants are from frozen waves at 4 distinct wavevectors, on a superlattice that is at least 12 Å across.", "The electrons are smeared by 0.15 eV, which weakens any anomaly that comes from the Fermi surface.", "The sums over the modes are given whether or not the crystal survives to each temperature, and leave out anharmonicity, thermal expansion and the electrons' part.", "The k-points can move a metal's low modes far: in our tests a denser mesh raised one by half in one metal, and made a large imaginary one real in another.", "An instability that the Fermi surface causes between the calculated wavevectors could be missed, as could a weak one to a uniform strain.", "The Debye temperature is that of a Debye spectrum with the same mean frequency, and can lie far from the usual one, which rests on the sound waves.", "The dispersion's lines are in the reciprocal axes of the conventional cell, and run from Γ up to the wave that doubles the primitive cell. A point with * is interpolated, which is least sure for the lowest branches, and can make a real mode imaginary."], "values": {"has_imaginary_modes": false, "highest_frequency_cm-1": 385, "optical_frequencies_at_gamma_cm-1": [59, 59, 64, 86, 86, 86, 92, 92, 92, 97, 105, 105, 105, 107, 107, 112, 112, 112, 170, 170, 170, 186, 217, 217, 217, 378, 378, 381, 381, 381, 384, 384, 384], "frequencies_at_zone_boundary_cm-1": {"X": [43, 43, 50, 50, 73, 73, 79, 79, 83, 83, 93, 93, 98, 98, 100, 100, 113, 113, 123, 123, 131, 131, 176, 176, 204, 204, 225, 225, 376, 376, 380, 380, 383, 383, 385, 385], "M": [57, 57, 57, 57, 64, 64, 67, 67, 85, 85, 86, 86, 102, 102, 103, 103, 119, 119, 120, 120, 147, 147, 170, 170, 203, 203, 230, 230, 379, 379, 380, 380, 381, 381, 383, 383], "R": [61, 61, 61, 61, 65, 65, 65, 65, 87, 87, 87, 87, 91, 91, 91, 91, 119, 119, 119, 119, 164, 164, 164, 164, 217, 217, 217, 217, 379, 379, 379, 379, 379, 379, 379, 379]}, "dispersion_cm-1": {"(ζ, 0, 0)": {"ζ = 0": [0, 0, 0, 59, 59, 64, 86, 86, 86, 92, 92, 92, 97, 105, 105, 105, 107, 107, 112, 112, 112, 170, 170, 170, 186, 217, 217, 217, 378, 378, 381, 381, 381, 384, 384, 384], "ζ = 1/4*": [25, 26, 45, 58, 65, 70, 80, 84, 85, 87, 89, 93, 94, 100, 104, 107, 108, 111, 114, 119, 120, 153, 172, 178, 193, 211, 221, 223, 377, 378, 378, 382, 382, 384, 384, 385], "ζ = 1/2": [43, 43, 50, 50, 73, 73, 79, 79, 83, 83, 93, 93, 98, 98, 100, 100, 113, 113, 123, 123, 131, 131, 176, 176, 204, 204, 225, 225, 376, 376, 380, 380, 383, 383, 385, 385]}, "(ζ, ζ, 0)": {"ζ = 0": [0, 0, 0, 59, 59, 64, 86, 86, 86, 92, 92, 92, 97, 105, 105, 105, 107, 107, 112, 112, 112, 170, 170, 170, 186, 217, 217, 217, 378, 378, 381, 381, 381, 384, 384, 384], "ζ = 1/4*": [29, 37, 57, 60, 66, 73, 75, 80, 83, 88, 89, 90, 95, 96, 102, 107, 112, 114, 119, 120, 122, 152, 170, 179, 196, 209, 224, 226, 377, 378, 379, 381, 382, 383, 384, 385], "ζ = 1/2": [57, 57, 57, 57, 64, 64, 67, 67, 85, 85, 86, 86, 102, 102, 103, 103, 119, 119, 120, 120, 147, 147, 170, 170, 203, 203, 230, 230, 379, 379, 380, 380, 381, 381, 383, 383]}, "(ζ, ζ, ζ)": {"ζ = 0": [0, 0, 0, 59, 59, 64, 86, 86, 86, 92, 92, 92, 97, 105, 105, 105, 107, 107, 112, 112, 112, 170, 170, 170, 186, 217, 217, 217, 378, 378, 381, 381, 381, 384, 384, 384], "ζ = 1/4*": [35, 41, 61, 62, 63, 74, 76, 76, 84, 84, 87, 92, 94, 94, 102, 105, 110, 119, 121, 122, 126, 153, 170, 177, 199, 208, 225, 227, 377, 378, 379, 380, 382, 383, 383, 384], "ζ = 1/2": [61, 61, 61, 61, 65, 65, 65, 65, 87, 87, 87, 87, 91, 91, 91, 91, 119, 119, 119, 119, 164, 164, 164, 164, 217, 217, 217, 217, 379, 379, 379, 379, 379, 379, 379, 379]}}, "density_of_states": {"bin_width_cm-1": 20, "percent_of_modes": [0, 2, 8, 11, 18, 12, 6, 3, 6, 1, 5, 5, 0, 0, 0, 0, 0, 0, 9, 13]}, "mean_frequency_cm-1": 173, "mean_frequency_by_element_cm-1": {"La": 87, "Rh": 136, "Si": 297}, "debye_temperature_of_the_mean_frequency_K": 332, "widest_gap_cm-1": 146, "branch_groups": [{"branches": 24, "range_cm-1": [0, 179], "kinetic_energy_percent": {"La": 50, "Rh": 44}}, {"branches": 4, "range_cm-1": [186, 230], "kinetic_energy_percent": {"Si": 89}}, {"branches": 8, "range_cm-1": [376, 385], "kinetic_energy_percent": {"Si": 87, "Rh": 13}}], "zero_point_energy_meV_per_atom": 32.2, "vibrational_free_energy_meV_per_atom": {"50 K": 31, "100 K": 26, "200 K": 4, "298 K": -29, "600 K": -171, "1000 K": -419}, "vibrational_entropy_J_per_K_mol_atoms": {"50 K": 5.5, "100 K": 14.4, "200 K": 27.4, "298 K": 36.3, "600 K": 53.0, "1000 K": 65.6}, "isochoric_heat_capacity_J_per_K_mol_atoms": {"50 K": 9.5, "100 K": 16.0, "200 K": 21.2, "298 K": 23.0, "600 K": 24.4, "1000 K": 24.8}, "isochoric_specific_heat_at_298_K_J_per_g_K": 0.256, "mean_on_site_force_constant_N_per_m": {"La": 68, "Rh": 156, "Si": 164}, "rms_displacement_along_one_axis_at_298_K_Å": {"La": 0.105, "Rh": 0.101, "Si": 0.103}, "rms_displacement_along_one_axis_at_0_K_Å": {"La": 0.04, "Rh": 0.041, "Si": 0.052}}, "structure": {"cell": {"a": 6.392}, "sites": [["La", "4a", 0.1119, 0.1119, 0.1119], ["Rh", "4a", 0.8282, 0.8282, 0.8282], ["Si", "4a", 0.4094, 0.4094, 0.4094]], "relaxed_in": "r²SCAN", "starting_structure": "a calculated one from the Materials Project"}, "ground_state": {"method": "r²SCAN", "program": "dft", "energy_above_hull_meV_per_atom": 0, "magnetic_order": "none"}, "notes_on_the_results": {"notes": ["The zone's boundary is listed only where a wave doubles the cell. The softest mode there has 51% of its kinetic energy on La and 40% on Rh, and moves the atoms mostly across the wavevector."]}, "run_times": {"this_property": ["r²SCAN single point (12 atoms, 432 k-points): 35 s on 4 vCPUs (AMD EPYC).", "r²SCAN single point, 27 runs: from 34 s (12 atoms, 432 k-points) to 1.8 min (24 atoms, 216 k-points) on 16 vCPUs (AMD EPYC), summing to 36 min.", "phonopy, phonon spectrum and thermal properties from given force constants (12 atoms): 2 s on 4 vCPUs (AMD EPYC).", "phonopy, phonon density of states from given force constants (12 atoms): 1 s on 4 vCPUs (AMD EPYC).", "phonopy, phonon dispersion from given force constants (12 atoms): 2 s on 4 vCPUs (AMD EPYC).", "Together these used 9.7 vCPU-hours."]}}